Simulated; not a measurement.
{"formula": "NaAuF5", "space_group": "P-1", "property": "orbital make-up of the electronic states", "method": {"name": "r²SCAN, with Löwdin's projections of the states", "program": "our DFT code", "known_error": "In our tests on 61 crystals, our DFT code and VASP agreed within 0.05 eV on a centre and 1 point on a share nine times in ten, but another choice of orbitals often changes a share by 10 to 60% of itself, and typically moves a centre by 0.1 eV, or by 0.3 for an early metal's d and 0.7 for a metal's p."}, "notes": ["Our DFT code projects the states on free atoms' orbitals, made orthogonal by Löwdin's method, and our own script averages over energy, so counts and shares are approximate.", "A shell's centre is the mean energy of the middle 80% of its filled states, over all its element's atoms, and its marks are the means around their 10% and 90% points. Its count includes its share of the bonds, so a formally empty shell has one too.", "What a shell has below the lowest energy that is counted, as in the 2s bands of N, O and F, is left out, so its count can be short.", "Energies are from the valence-band top, and states are counted down to −12 eV. A shell may have gaps between its marks, so its centre is a mean and needn't be a level. Weight in a distant band can pull a mark far out, and the centre too.", "The shares of the highest filled and the lowest empty state are means over any states that are degenerate with them. Those within 0.3 eV can differ, since a flatter band nearby can outweigh that state.", "The rest of the states lies in shells that aren't named, such as most elements' outer s, or in no orbital, as between the atoms. Most metals' empty p shells aren't projected on, so their neighbours' counts and shares take in part of that weight.", "These states are calculated without spin–orbit coupling, which would split Au 5d.", "The remaining notes are on the crystal's structure and ground state.", "In our tests on compounds of Rh, Ir, Pd, Pt or Au with oxygen or a halogen, the gap in r²SCAN was typically 30 to 50% narrower than HSE06's, which may itself be too wide.", "With spin–orbit coupling a gap in r²SCAN is usually too narrow, so it needn't be nearer the real one than the gap without."], "values": {"filled_shells": {"Au 5d": {"electrons_per_atom": 8.3, "centre_eV": -3.95, "lower_mark_eV": -6.9, "upper_mark_eV": -0.3}, "F 2p": {"electrons_per_atom": 5.5, "centre_eV": -2.6, "lower_mark_eV": -5.5, "upper_mark_eV": -0.9}}, "shares_within_0.3_eV_of_the_valence_band_top_percent": {"F 2p": 57, "Au 5d": 42, "the rest": 1}, "shares_within_0.3_eV_of_the_conduction_band_bottom_percent": {"F 2p": 55, "Au 5d": 41, "the rest": 3}, "shares_of_the_highest_filled_state_percent": {"F 2p": 58, "Au 5d": 41, "the rest": 1}, "shares_of_the_lowest_empty_state_percent": {"F 2p": 54, "Au 5d": 42, "the rest": 4}}, "structure": {"cell": {"a": 4.736, "b": 5.206, "c": 8.412, "alpha": 80.4, "beta": 89.01, "gamma": 77.99}, "sites": [["Na", "2i", 0.0322, 0.5254, 0.7139], ["Au", "1a", 0, 0, 0], ["Au", "1f", 0.5, 0, 0.5], ["F", "2i", 0.1404, 0.0808, 0.1936], ["F", "2i", 0.1285, 0.2195, 0.5353], ["F", "2i", 0.2204, 0.6438, 0.0496], ["F", "2i", 0.2928, 0.1361, 0.8744], ["F", "2i", 0.4407, 0.6909, 0.6485]], "relaxed_in": "r²SCAN", "starting_structure": "a calculated one from the Alexandria database"}, "ground_state": {"method": "r²SCAN", "program": "our DFT code", "energy_above_hull_meV_per_atom": 23, "magnetic_order": "none"}, "run_times": {"this_property": ["Our DFT code, r²SCAN single point with density of states (14 atoms, 90 k-points, 924-point k-mesh for the density of states): 40 s on 16 vCPUs (Intel Xeon)."]}}